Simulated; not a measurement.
{"formula": "MnAuSe2", "space_group": "R-3m", "property": "magnetic ground state among collinear orders", "method": {"name": "r²SCAN", "program": "dft", "known_error": "On metals of V to Ni other than oxides and halides in our tests, it told rightly whether a magnet has a net moment or is an antiferromagnet in 82 of 96, made strong magnets' net moments 14% too large on average, and gave moments to 13 of 22 that have no magnetic order. Its competing phases and elements may have used any of our builds. Put on one zero, their energies agreed within 0.13 meV per atom in nine of ten, but about one magnetic run in fifty ended in another state."}, "notes": ["The moments are spins alone, and a site's is that within a sphere whose radius is about 0.4 of its atom's shortest bond.", "The values with spin–orbit coupling rest on a further run, with no atom moved and the spins started along c. All the others leave it out.", "Plain r²SCAN's moments in the antiferromagnetic metals that we tested were about right where the measured ones are large, but 1 to 2 μB too high where those are about 2 μB or less. Plain r²SCAN also gives moments, small or large, to many metals that have no magnetic order.", "Without a U, r²SCAN can turn an insulating sulfide or selenide with moments into a metal, as r²SCAN did GaV₄S₈ in our tests, though most such metals had no gap in HSE06 either."], "caution": "Some of these results are doubtful; see the notes after them.", "structure": {"cell": {"a": 3.77, "c": 22.693}, "sites": [["Mn", "3a", 0, 0, 0], ["Au", "3b", 0, 0, 0.5], ["Se", "6c", 0, 0, 0.3939]], "relaxed_in": "r²SCAN", "starting_structure": "a calculated one from the Open Quantum Materials Database"}, "values": {"magnetic_order": "antiferromagnetic", "kind_of_order_is_decided_in_this_method": true, "net_moment_μB_per_formula_unit": 0.0, "site_moments_μB": {"Mn": [3.95, -3.95], "Se": [0.1, -0.1]}, "with_spin_orbit": {"sizes_of_spin_moments_μB": {"Mn": 3.95}}, "without_it_on_the_same_k_points": {"sizes_of_spin_moments_μB": {"Mn": 3.94}}, "list_of_orders": [{"order": "the ground state's order (spins opposed in none of the Mn–Mn pairs at 3.78 Å and all at 7.87 Å)", "energy_meV_per_magnetic_atom": -6.1}, {"order": "spins opposed in none of the Mn–Mn pairs at 3.78 Å and half at 7.87 Å", "energy_meV_per_magnetic_atom": -1.8}, {"order": "parallel spins", "energy_meV_per_magnetic_atom": 0}, {"order": "spins opposed in 2/3 of the Mn–Mn pairs at 3.78 Å and 1/3 at 7.87 Å", "energy_meV_per_magnetic_atom": 76}]}, "ground_state": {"method": "r²SCAN", "program": "dft", "energy_above_hull_meV_per_atom": 54}, "notes_on_the_results": {"notes": ["By their coarse meshes of k-points, the list's energies can be several meV off.", "Spins are parallel out to 7.54 Å, and opposed in all of the Mn–Mn pairs at 7.87 Å and in all at 8.73 Å. The spins form alternating (001) layers, 7.6 Å apart.", "This is the lowest state found from seven collinear starts. The list's distances and energies, per Mn, are from rougher runs with fewer k-points, on the structure relaxed from parallel spins. With the two compared states relaxed and with the full k-points, this state lies 5.1 meV per Mn below parallel spins. The list leaves out further states, from +81 up.", "The Mn ions lie on a symmetry axis and, by a rough count from the net moment, may have their d level partly filled, and no run started from a Jahn–Teller distortion that alternates from ion to ion. So r²SCAN could have missed a gap that needs such a distortion, or an order of the orbitals or charges."]}}